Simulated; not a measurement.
{"formula": "SrCa2I6", "space_group": "C2/m", "property": "band gap", "method": {"name": "HSE06, without phonons or spin–orbit coupling, but for the values that name the coupling", "program": "dft"}, "notes": ["HSE06's band edges were sought on its k-mesh, at points where the ground state's bands lie at or near their edges, and where its own levels pointed to a narrower gap. So a place that symmetry doesn't fix is usually taken from those bands, and is only rough.", "The change that spin–orbit coupling makes to the gap is from HSE06 made self-consistent with it.", "Coordinates of k are in the reciprocal axes of the conventional cell."], "caution": "The crystal's structure or ground state is in some doubt; see the notes after the results.", "values": {"band_gap_eV": 4.51, "gap_type": "indirect", "valence_top_at": "Γ", "conduction_bottom_at": "zone-boundary point k = (1, 0, 0)", "least_direct_gap_eV": 4.68, "least_direct_gap_at": "near k = (0.44, 0, 0.06)", "band_gap_with_spin_orbit_eV": 4.21, "least_direct_gap_with_spin_orbit_eV": 4.4}, "structure": {"cell": {"a": 19.175, "b": 4.558, "c": 8.805, "beta": 99.66}, "sites": [["Sr", "2a", 0, 0, 0], ["Ca", "4i", 0.3318, 0, 0.662], ["I", "4i", 0.1726, 0, 0.0934], ["I", "4i", 0.1664, 0, 0.5838], ["I", "4i", 0.4976, 0, 0.7355]], "relaxed_in": "r²SCAN+rVV10", "starting_structure": "a calculated one from the Alexandria database"}, "ground_state": {"method": "r²SCAN+rVV10", "program": "dft", "energy_above_hull_meV_per_atom": 9, "band_gap_eV": 3.89, "band_gap_with_spin_orbit_eV": 3.62, "magnetic_order": "none"}, "notes_on_the_results": {"notes": ["The remaining notes are on the crystal's structure and ground state.", "Only estimates put some other structures of this formula higher, so one may still be lower. They rest partly on a stored DFT result in the DFT code's r²SCAN+rVV10, and partly on structures that a learned potential relaxed, and DFT didn't."], "on_the_method": {"known_error": "In our tests on ten ionic halides to which it gave 4 to 6 eV, HSE06 was 1.1 to 2.6 eV narrower than the measured band gap."}}, "run_times": {"this_property": ["HSE06 single point with band energies, 2 runs (9 atoms): 7 s (10 k-points, bands at 2 k-points) and 21 s (15 k-points, bands at 7 k-points) on 16 vCPUs (AMD EPYC).", "HSE06+SOC single point with band energies (9 atoms, 10 k-points, bands at 2 k-points): 2.8 min on 16 vCPUs (Intel Xeon).", "Together these used 51 vCPU-minutes."]}}